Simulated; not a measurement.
{"formula": "Zr2TiAu", "space_group": "P4_2/mmc", "property": "relaxed structure and formation energy", "method": {"name": "r²SCAN", "program": "our DFT code", "known_error": "On alloys and other crystals with few anions or none in our tests, it missed measured formation enthalpies by 0.05 eV per atom and volumes by 1.5% on average. Its competing phases and elements may have used any of our builds. Put on one zero, their energies agreed within 0.13 meV per atom in nine of ten, but about one magnetic run in fifty ended in another state."}, "notes": ["A learned potential took the relaxation's first steps, and DFT finished it. No distortion of lower symmetry was looked for, except any that an order of spins or orbitals brings, so the crystal may be unstable against one.", "The values with spin–orbit coupling rest on a further run, with no atom moved and the spins started along c. All the others leave it out. In our tests on six compounds, our DFT code and VASP differed by 0.01 eV per atom on average in the coupling's effect on the formation energy.", "The hull is built from a list of measured and predicted phases of these elements, in the same method. Most of those were relaxed by a learned potential and then loosely by DFT, which in a few left the potential's cell as it was.", "In our tests the cohesive energies of 22 transition metals missed by 0.4 eV per atom on average, and a compound carries its elements' errors in proportion.", "The states at the Fermi level are averaged over about 0.1 eV.", "The formation energy is relative to ω-Zr (lower in r²SCAN than its usual form), ω-Ti (lower in r²SCAN than its usual form) and fcc Au.", "Our list of phases has no other structure of this formula, so none was compared.", "r²SCAN can give a metal moments that are too large, or that the real one lacks, and can choose the wrong order."], "structure": {"cell": {"a": 5.37, "c": 5.426}, "sites": [["Zr", "4j", 0.254, 0, 0], ["Ti", "2f", 0.5, 0.5, 0.25], ["Au", "2c", 0, 0.5, 0]], "relaxed_in": "r²SCAN", "before_relaxation": {"source": "a calculated one from the Open Quantum Materials Database", "space_group": "P4_2/mmc", "cell": {"a": 5.398, "c": 5.364}, "sites": [["Zr", "4j", 0.2536, 0, 0], ["Ti", "2f", 0.5, 0.5, 0.25], ["Au", "2c", 0, 0.5, 0]]}}, "values": {"formation_energy_eV_per_atom": -0.335, "energy_above_hull_meV_per_atom": 44, "cohesive_energy_eV_per_atom": 5.21, "band_gap_eV": 0.0, "states_at_fermi_level_per_eV_per_atom": 0.78, "unenhanced_sommerfeld_coefficient_mJ_per_K2_per_mol_of_atoms": 1.83, "density_g_per_cm3": 9.07, "volume_Å3_per_atom": 19.56, "magnetic_order": "antiferromagnetic", "kind_of_order_is_decided_in_this_method": true, "net_moment_μB_per_formula_unit": 0.0, "formation_energy_with_spin_orbit_eV_per_atom": -0.366, "band_gap_with_spin_orbit_eV": 0.0, "states_at_fermi_level_with_spin_orbit_per_eV_per_atom": 0.76, "dimensions_of_bonding": 3, "is_polar": false, "nearest_neighbours_Å": {"Zr–Zr": 2.64, "Ti–Ti": 2.71, "Ti–Au": 3.01}, "neighbours": {"Zr": "6 Zr (1 at 2.64, 1 at 2.73 and 4 at 3.33 Å), 4 Au (2 at 3.01 and 2 at 3.02 Å) and 4 Ti at 3.29 Å", "Ti": "2 Ti at 2.71 Å (180° apart), 4 Au at 3.01 Å and 8 Zr at 3.29 Å", "Au": "4 Ti at 3.01 Å and 8 Zr (4 at 3.01 and 4 at 3.02 Å) [icosahedron]"}, "lowest_mixture_of_other_formulas": [{"formula": "Zr3Au", "space_group": "Pm-3n", "share_of_atoms": 0.667, "formation_energy_eV_per_atom": -0.375, "structure_is_from": "the Materials Project"}, {"formula": "Ti3Au", "space_group": "Pm-3n", "share_of_atoms": 0.333, "formation_energy_eV_per_atom": -0.387, "structure_is_from": "the Materials Project"}], "energy_above_that_mixture_meV_per_atom": 44}, "run_times": {"relaxation_and_ground_state": ["The learned potential PET-MAD, first guess at the structure, which DFT may not use (8 atoms): 11 s on 4 vCPUs (AMD EPYC).", "Our DFT code, r²SCAN single point, 7 runs: from 9 s (8 atoms, 250 k-points, spin-polarised, light settings) to 41 s (8 atoms, 588 k-points, spin-polarised) on 4 vCPUs, summing to 2.1 min.", "Our DFT code, r²SCAN single point, 10 runs (spin-polarised): from 10 s (16 atoms, 100 k-points, light settings) to 76 s (32 atoms, 192 k-points) on 16 vCPUs, summing to 4.2 min.", "Our DFT code, r²SCAN relaxation, 2 runs (spin-polarised, 5 steps): 14 s (8 atoms, 250 k-points) and 26 s (16 atoms, 128 k-points) on 16 vCPUs (AMD EPYC).", "Our DFT code, r²SCAN single point, 2 runs (spin-polarised, light settings): 46 s (16 atoms, 128 k-points) and 85 s (8 atoms, 200 k-points) on 4 vCPUs.", "Our DFT code, r²SCAN single point (16 atoms, 128 k-points, spin-polarised, light settings): 28 s on 16 vCPUs (AMD EPYC).", "Our DFT code, r²SCAN single point with band energies (16 atoms, 384 k-points, bands at 93 k-points, spin-polarised): 45 s on 16 vCPUs (AMD EPYC).", "Our DFT code, r²SCAN single point with density of states (16 atoms, 54 k-points, 432-point k-mesh for the density of states, spin-polarised): 18 s on 16 vCPUs (AMD EPYC).", "Our DFT code, r²SCAN+SOC single point with density of states (16 atoms, 54 k-points, 432-point k-mesh for the density of states): 53 s on 16 vCPUs (AMD EPYC).", "Together these used 2.2 vCPU-hours."]}}